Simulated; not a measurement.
{"series": "Cu as an interstitial, at charge +1, at the grain boundaries of Si (diamond)", "what_changes": "the boundary", "about": "These values are gathered from the members' own records, and the series may have further members that aren't given here. A pair of members is compared in the methods that have both. The methods disagree on it if two put it in opposite orders, each by more than any stated margin, and it's otherwise too close to tell if one is within that margin. Signs are counted likewise. A percentage is null where the mean size is within the margin. Agreement between methods doesn't show that they're right.", "quantities": [{"quantity": "segregation energy, in eV: the guest's lowest form at the boundary less its lowest in the bulk, so negative where it's bound", "methods_and_checks": ["r²SCAN relaxations, from a learned potential's search, with the other methods as single points on those structures, scaled to their own lattices. They're at 0 K, with one guest in a small periodic cell. DD-PBE0 is the dielectric-dependent hybrid, with 8.5% of exact exchange, from r²SCAN's ε∞ of the crystal. A guest is kept to its named sort of site, in the bulk too, though it may prefer another. In our tests on 11 cases in semiconductors, twice the area moved the lowest segregation energy by 0.02 eV on average (5% of the mean size, and at most 0.15 eV). Harder searches on other potentials found a form over 0.05 eV lower, in the bulk or at the boundary, in none of 20 random cases. Too few measurements could be compared to pass or fail our segregation energies in semiconductors. The mean error of r²SCAN was 0.62 eV for 3 enthalpies in polycrystalline Si (52% of their size, with all of ours too weakly bound). The median of three of our higher-energy boundaries stood for a polycrystal."], "members": [{"member": "Σ19 (331)[1-10] symmetric tilt boundary", "r²SCAN": -0.22, "HSE06": -0.29, "DD-PBE0": -0.24, "PBEsol": -0.15}, {"member": "Σ5 (310)[001] symmetric tilt boundary", "r²SCAN": -0.39, "HSE06": -0.38, "DD-PBE0": -0.38, "PBEsol": -0.36}, {"member": "Σ5 (210)[001] symmetric tilt boundary", "r²SCAN": -0.48, "HSE06": -0.51, "DD-PBE0": -0.48, "PBEsol": -0.42}, {"member": "Σ13 (510)[001] symmetric tilt boundary", "r²SCAN": -0.5, "HSE06": -0.4, "DD-PBE0": -0.43, "PBEsol": -0.39}, {"member": "Σ7 (321)[-111] symmetric tilt boundary", "r²SCAN": -0.48, "HSE06": -0.47, "DD-PBE0": -0.47, "PBEsol": -0.36}, {"member": "Σ5 (001) twist boundary", "r²SCAN": -0.62, "HSE06": -0.61, "DD-PBE0": -0.63, "PBEsol": -0.61}], "agreement": {"margin": 0.05, "all methods": {"on_each_member's_sign": {"agree": 6, "disagree": 0}, "on_each_pair's_order": {"agree": 10, "disagree": 0, "too_close_to_tell": 5}}, "HSE06 against r²SCAN": {"on_each_member's_sign": {"agree": 6, "disagree": 0}, "on_each_pair's_order": {"agree": 11, "disagree": 0, "too_close_to_tell": 4}, "mean_difference": 0.005, "mean_absolute_difference_as_percent_of_the_mean_size": 8.6, "mean_absolute_difference_in_changes_between_members_as_percent_of_their_mean_size": 41.6}, "DD-PBE0 against r²SCAN": {"on_each_member's_sign": {"agree": 6, "disagree": 0}, "on_each_pair's_order": {"agree": 11, "disagree": 0, "too_close_to_tell": 4}, "mean_difference": 0.01, "mean_absolute_difference_as_percent_of_the_mean_size": 4.5, "mean_absolute_difference_in_changes_between_members_as_percent_of_their_mean_size": 22.3}, "PBEsol against r²SCAN": {"on_each_member's_sign": {"agree": 6, "disagree": 0}, "on_each_pair's_order": {"agree": 10, "disagree": 0, "too_close_to_tell": 5}, "mean_difference": 0.0667, "mean_absolute_difference_as_percent_of_the_mean_size": 14.9, "mean_absolute_difference_in_changes_between_members_as_percent_of_their_mean_size": 34.3}}}]}